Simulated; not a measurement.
{"formula": "Cu2BS3", "space_group": "Cc", "property": "surface energy and work function", "of": {"face": "(1 1 0)", "terminations": ["half a plane of CuS, with Cu at 0.89 Å beneath it as cut", "half a plane of CuS, with CuS at 0.82 Å and S at 1.54 Å beneath it as cut"]}, "method": {"name": "r²SCAN on a slab", "program": "dft", "known_error": "In our r²SCAN tests, work functions were 0.2 eV too low on average and up to 0.7 (37 faces of 16 crystals), and five elements' mean surface energies within 21% of measurement; compounds' are untested."}, "notes": ["The surface stress is rough: in our test on one face of a metal, it went from 0.8 to 1.9 N/m with the mesh and the thickness.", "The cut leaves half of one plane on each side, and a face that ends in a whole plane can have very different values.", "The cut breaks 12.6 Cu–S (2.23 to 2.31 Å) and 1.4 B–S (1.91 Å) bonds per nm², for the two new faces together.", "The slab's two sides differ, so its energy and stress are their means, and any pair of numbers is in the order of the terminations.", "The slab is bare and stoichiometric. A learned potential (PET-OMat) chose its cut and starting positions, from which r²SCAN relaxed it, with its middle held. A reconstruction may have been missed, and no other thickness was tried."], "caution": "Some of these results are doubtful; see the notes after them.", "values": {"mean_surface_energy_J_per_m2": 0.62, "work_function_eV": [5.68, 5.33], "mean_tensile_surface_stress_averaged_over_directions_N_per_m": 0.4, "outer_atoms_move_out_from_slab_middle_A": [{"Cu": -0.69, "S": 0.34}, {"Cu": -0.53, "S": -0.21}]}, "structure": {"cell": {"a": 6.035, "b": 10.742, "c": 5.873, "beta": 107.24}, "sites": [["Cu", "4a", 0, 0.0911, 0], ["Cu", "4a", -0.0001, 0.2518, 0.5003], ["B", "4a", 0.0122, 0.4249, 0.0125], ["S", "4a", 0.3428, 0.4193, 0.1058], ["S", "4a", 0.3894, 0.2235, 0.6057], ["S", "4a", 0.3974, 0.0683, 0.1546]], "relaxed_in": "r²SCAN", "starting_structure": "a guess, made by putting other elements into another crystal's structure, and relaxing or resizing it with learned potentials", "slab": {"atoms": 72, "thickness_A": 15.2, "surface_cell": {"a": 6.16, "b": 11.75, "gamma": 81.7}}}, "ground_state": {"method": "r²SCAN", "program": "dft", "energy_above_hull_meV_per_atom": 2, "magnetic_order": "none"}, "notes_on_the_results": {"notes": ["Relaxing moves Cu atoms by up to 1.1 Å, so the values are of a face that has rearranged, and may no longer end as it was cut.", "Another cut of this face gives 0.63 J/m², as the mean of its two sides.", "The remaining notes are on the crystal's structure and ground state.", "An estimate puts this formula's other structure higher. It rests on a stored DFT result in the DFT code's r²SCAN+rVV10, shifted by a fit to the scale of the DFT code's r²SCAN. Only the shift depends on a structure that a learned potential relaxed."]}, "run_times": {"this_property": ["The learned potential PET-OMat, first guess at the structure, which DFT may not use (12 atoms): 18 s on 4 vCPUs (AMD EPYC).", "The learned potential PET-OMat, screening and relaxations of candidate slabs, 3 runs (at most 112 atoms): from 69 s (1 face) to 5.8 min (14 faces) on 16 vCPUs (AMD EPYC), summing to 9.8 min.", "r²SCAN relaxation in a fixed cell, 4 runs (cell with vacuum): from 43 s (24 atoms, 42 k-points, 5 steps) to 8.6 min (72 atoms, 24 k-points, 6 steps) on 16 vCPUs (Intel Xeon), summing to 12 min.", "r²SCAN single point, 8 runs: from 33 s (12 atoms, 972 k-points) to 5.1 min (72 atoms, 45 k-points, cell with vacuum) on 16 vCPUs (Intel Xeon), summing to 15 min.", "Together these used 9.9 vCPU-hours.", "These runs were for 4 cuts of its faces together."]}}